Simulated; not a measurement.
{"series": "C on O's site in SnO2, at each charge, as a scatterer of heat", "what_changes": "the charge", "about": "These values are gathered from the members' own records, and the series may have further members that aren't given here. A pair of members is compared in the methods that have both. The methods disagree on it if two put it in opposite orders, each by more than any stated margin, and it's otherwise too close to tell if one is within that margin. Signs are counted likewise. A percentage is null where the mean size is within the margin. Agreement between methods doesn't show that they're right.", "quantities": [{"quantity": "the thermal resistivity that 1e20 defects per cm³ add at 300 K, in m K/kW", "methods_and_checks": ["Each value is from VASP's force constants in that method, our T-matrix for one defect, and phono3py's Boltzmann equation, with our own sum over the three lowest branches. HSE06 and PBEsol take part of their force constants from r²SCAN, so the three aren't independent. Scattering by free carriers is left out, and for dopants that give them the measured added resistivity is typically four times r²SCAN's. For other impurities r²SCAN's is typically off by a factor of 1.6, either way. Both missed our pass mark of 1.5. Defects nearly always lower the conductivity, so the tally of signs says little here."], "members": [{"member": "a charge of +4", "note": "It's rough in HSE06, for a reason that its own record gives. In r²SCAN the guest has moved 3.0 Å off the site of the O that it replaces, so it isn't a plain substitution, and is more like an interstitial beside a vacancy.", "r²SCAN": 32.3, "HSE06": 31.6, "PBEsol": 37.8}, {"member": "a charge of −1", "r²SCAN": 2.23, "HSE06": 2.1, "PBEsol": 2.86}], "agreement": {"all methods": {"on_each_member's_sign": {"agree": 2, "disagree": 0}, "on_each_pair's_order": {"agree": 1, "disagree": 0}}, "HSE06 against r²SCAN": {"on_each_member's_sign": {"agree": 2, "disagree": 0}, "on_each_pair's_order": {"agree": 1, "disagree": 0}, "mean_difference": -0.415, "mean_absolute_difference_as_percent_of_the_mean_size": 2.4, "mean_absolute_difference_in_changes_between_members_as_percent_of_their_mean_size": 1.9}, "PBEsol against r²SCAN": {"on_each_member's_sign": {"agree": 2, "disagree": 0}, "on_each_pair's_order": {"agree": 1, "disagree": 0}, "mean_difference": 3.06, "mean_absolute_difference_as_percent_of_the_mean_size": 17.8, "mean_absolute_difference_in_changes_between_members_as_percent_of_their_mean_size": 16.2}}}, {"quantity": "the fall in the conductivity, as a mean over directions, at 300 K with 1e20 defects per cm³, in per cent", "methods_and_checks": ["Each value is from VASP's force constants in that method, our T-matrix for one defect, and phono3py's Boltzmann equation, with our own sum over the three lowest branches. HSE06 and PBEsol take part of their force constants from r²SCAN, so the three aren't independent. Scattering by free carriers is left out, and for dopants that give them the measured added resistivity is typically four times r²SCAN's. For other impurities r²SCAN's is typically off by a factor of 1.6, either way. Both missed our pass mark of 1.5. Defects nearly always lower the conductivity, so the tally of signs says little here."], "members": [{"member": "a charge of +4", "note": "It's rough in HSE06, for a reason that its own record gives. In r²SCAN the guest has moved 3.0 Å off the site of the O that it replaces, so it isn't a plain substitution, and is more like an interstitial beside a vacancy.", "r²SCAN": 60.5, "HSE06": 60.2, "PBEsol": 59.4}, {"member": "a charge of −1", "r²SCAN": 9.6, "HSE06": 9.1, "PBEsol": 9.9}], "agreement": {"margin": 1.0, "all methods": {"on_each_member's_sign": {"agree": 2, "disagree": 0}, "on_each_pair's_order": {"agree": 1, "disagree": 0}}, "HSE06 against r²SCAN": {"on_each_member's_sign": {"agree": 2, "disagree": 0}, "on_each_pair's_order": {"agree": 1, "disagree": 0}, "mean_difference": -0.4, "mean_absolute_difference_as_percent_of_the_mean_size": 1.1, "mean_absolute_difference_in_changes_between_members_as_percent_of_their_mean_size": 0.4}, "PBEsol against r²SCAN": {"on_each_member's_sign": {"agree": 2, "disagree": 0}, "on_each_pair's_order": {"agree": 1, "disagree": 0}, "mean_difference": -0.4, "mean_absolute_difference_as_percent_of_the_mean_size": 2.0, "mean_absolute_difference_in_changes_between_members_as_percent_of_their_mean_size": 2.8}}}, {"quantity": "the guest's mean stiffness against being moved alone, as a change in per cent from that of the atom that it replaces", "methods_and_checks": ["Each value is from VASP's force constants in that method, our T-matrix for one defect, and phono3py's Boltzmann equation, with our own sum over the three lowest branches. HSE06 and PBEsol take part of their force constants from r²SCAN, so the three aren't independent. Scattering by free carriers is left out, and for dopants that give them the measured added resistivity is typically four times r²SCAN's. For other impurities r²SCAN's is typically off by a factor of 1.6, either way. Both missed our pass mark of 1.5."], "members": [{"member": "a charge of +4", "note": "It's rough in HSE06, for a reason that its own record gives. In r²SCAN the guest has moved 3.0 Å off the site of the O that it replaces, so it isn't a plain substitution, and is more like an interstitial beside a vacancy.", "r²SCAN": 230.0, "HSE06": 250.0, "PBEsol": 246.0}, {"member": "a charge of −1", "r²SCAN": 29.0, "HSE06": 31.0, "PBEsol": 30.0}], "agreement": {"margin": 2.0, "all methods": {"on_each_member's_sign": {"agree": 2, "disagree": 0}, "on_each_pair's_order": {"agree": 1, "disagree": 0}}, "HSE06 against r²SCAN": {"on_each_member's_sign": {"agree": 2, "disagree": 0}, "on_each_pair's_order": {"agree": 1, "disagree": 0}, "mean_difference": 11.0, "mean_absolute_difference_as_percent_of_the_mean_size": 8.5, "mean_absolute_difference_in_changes_between_members_as_percent_of_their_mean_size": 9.0}, "PBEsol against r²SCAN": {"on_each_member's_sign": {"agree": 2, "disagree": 0}, "on_each_pair's_order": {"agree": 1, "disagree": 0}, "mean_difference": 8.5, "mean_absolute_difference_as_percent_of_the_mean_size": 6.6, "mean_absolute_difference_in_changes_between_members_as_percent_of_their_mean_size": 7.5}}}]}